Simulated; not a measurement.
{"formula": "CaY2Cu2AgIn3", "space_group": "Amm2", "property": "relaxed structure and formation energy", "method": {"name": "r²SCAN", "program": "dft", "known_error": "On alloys and other crystals with few anions or none in our tests, it missed measured formation enthalpies by 0.05 eV per atom and volumes by 1.5% on average. Its competing phases and elements may have used any of our builds. Put on one zero, their energies agreed within 0.13 meV per atom in nine of ten, but about one magnetic run in fifty ended in another state."}, "notes": ["A learned potential took the relaxation's first steps, and DFT finished it. No distortion of lower symmetry was looked for, except any that an order of spins or orbitals brings, so the crystal may be unstable against one.", "The hull is built from a list of measured and predicted phases of these elements, in the same method. Most of those were relaxed by a learned potential and then loosely by DFT, which in a few left the potential's cell as it was.", "In our tests the cohesive energies of 22 transition metals missed by 0.4 eV per atom on average, and a compound carries its elements' errors in proportion.", "The states at the Fermi level are averaged over about 0.1 eV.", "A label such as In1 counts that element's sites, in the structure's order.", "Our list of phases has no other structure of this formula, so none was compared."], "structure": {"cell": {"a": 3.9, "b": 13.301, "c": 7.647}, "sites": [["Ca", "2a", 0, 0, 0], ["Y", "4d", 0, 0.2041, 0.3879], ["Cu", "4e", 0.5, 0.17, 0.0953], ["Ag", "2a", 0, 0, 0.5932], ["In", "2b", 0.5, 0, 0.3236], ["In", "4e", 0.5, 0.135, 0.7281]], "relaxed_in": "r²SCAN", "before_relaxation": {"source": "a calculated one from the Open Quantum Materials Database", "space_group": "Amm2", "cell": {"a": 3.988, "b": 13.3, "c": 7.656}, "sites": [["Ca", "2a", 0, 0, 0], ["Y", "4d", 0, 0.2045, 0.3865], ["Cu", "4e", 0.5, 0.1694, 0.0945], ["Ag", "2a", 0, 0, 0.5924], ["In", "2b", 0.5, 0, 0.3241], ["In", "4e", 0.5, 0.1345, 0.7266]]}}, "values": {"formation_energy_eV_per_atom": -0.435, "energy_above_hull_meV_per_atom": 50, "cohesive_energy_eV_per_atom": 3.57, "band_gap_eV": 0.0, "states_at_fermi_level_per_eV_per_atom": 0.54, "unenhanced_sommerfeld_coefficient_mJ_per_K2_per_mol_of_atoms": 1.28, "density_g_per_cm3": 6.68, "volume_Å3_per_atom": 22.04, "magnetic_order": "none", "dimensions_of_bonding": 3, "is_polar": true, "nearest_neighbours_Å": {"Cu–In": 2.79, "Ag–In": 2.84, "Y–Cu": 3.0, "Ca–Cu": 3.07}, "neighbours": {"Ca": "4 Cu at 3.07 Å, 1 Ag at 3.11 Å and 6 In (2 at 3.15 and 4 at 3.37 Å)", "Y": "4 Cu (2 at 3.00 and 2 at 3.02 Å), 1 Ag at 3.14 Å and 6 In (2 at 3.14 and 4 at 3.38 Å)", "Cu": "3 In (1 at 2.79, 1 at 2.85 and 1 at 2.86 Å), 4 Y (2 at 3.00 and 2 at 3.02 Å) and 2 Ca at 3.07 Å", "Ag": "6 In at 2.84 Å, 1 Ca at 3.11 Å and 2 Y at 3.14 Å", "In1": "2 Ag at 2.84 Å, 2 Cu at 2.86 Å, 2 Ca at 3.15 Å and 4 Y at 3.38 Å", "In2": "2 Cu at 2.79 and 2.85 Å, 2 Ag at 2.84 Å, 4 Y (2 at 3.14 and 2 at 3.38 Å) and 2 Ca at 3.37 Å"}, "shortest_distances_of_other_pairs_Å": {"In–In": 3.58, "Ca–Ca": 3.9, "Y–Y": 3.9, "Cu–Cu": 3.9, "Ag–Ag": 3.9}, "lowest_mixture_of_other_formulas": [{"formula": "YCuIn", "space_group": "P-62m", "share_of_atoms": 0.667, "formation_energy_eV_per_atom": -0.5, "structure_is_from": "the Materials Project"}, {"formula": "CaAgIn", "space_group": "Pnma", "share_of_atoms": 0.333, "formation_energy_eV_per_atom": -0.455, "structure_is_by_analogy": true}], "energy_above_that_mixture_meV_per_atom": 50}, "notes_on_the_results": {"notes": ["The formation energy is relative to fcc Ca, hcp Y (ferromagnetic in r²SCAN, unlike the real metal; the moments lower that metal by about 40 meV per Y atom), fcc Cu, fcc Ag and tetragonal In.", "No lower state came from starting with parallel or opposed spins."]}, "run_times": {"relaxation_and_ground_state": ["The learned potential PET-MAD, first guess at the structure, which DFT may not use (9 atoms): 11 s on 4 vCPUs (AMD EPYC).", "r²SCAN single point, 7 runs (9 atoms): from 12 s (192 k-points, light settings) to 35 s (480 k-points) on 4 vCPUs (AMD EPYC), summing to 2.8 min.", "r²SCAN single point, 5 runs (spin-polarised, light settings): from 11 s (9 atoms, 168 k-points) to 27 s (18 atoms, 96 k-points) on 16 vCPUs (AMD EPYC), summing to 1.7 min.", "r²SCAN relaxation, 2 runs (9 atoms): 21 s (180 k-points, 9 steps) and 24 s (480 k-points, 7 steps) on 16 vCPUs (AMD EPYC).", "r²SCAN single point with band energies (9 atoms, 210 k-points, bands at 202 k-points): 22 s on 16 vCPUs (AMD EPYC).", "Together these used 57 vCPU-minutes."]}}